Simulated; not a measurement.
{"formula": "BSeF", "space_group": "P2_1/m", "property": "effective masses", "method": {"name": "r²SCAN+rVV10 without spin–orbit coupling or phonons, as the bare bands' conductivity masses, averaged over each edge's carriers at 300 K", "program": "The DFT code and BoltzTraP2 26.3.1", "known_error": "In our tests against HSE06 with spin–orbit coupling, r²SCAN's mean masses were 8% off for the electrons of 12 semiconductors and 13% off for the holes of nine, which were mostly too light."}, "notes": ["A carrier's mass is the harmonic mean over directions.", "The distance to the next band is the least at one k-point, among the states within 0.1 eV of the edge.", "Coordinates of k are in the reciprocal axes of the conventional cell.", "The remaining notes are on the crystal's structure and ground state.", "The gap in r²SCAN+rVV10 is typically 20 to 30% too narrow, by our tests."], "structure": {"cell": {"a": 5.364, "b": 3.268, "c": 6.211, "beta": 113.66}, "sites": [["B", "2e", 0.0224, 0.25, 0.3314], ["Se", "2e", 0.2379, 0.25, 0.7073], ["F", "2e", 0.1719, 0.25, 0.2037]], "relaxed_in": "r²SCAN+rVV10", "starting_structure": "a calculated one from the Alexandria database"}, "values": {"electron_mass_mₑ": 0.44, "electron_masses_by_direction_mₑ": {"along b": 0.16, "at 3° from a": 3.6, "at 3° from the normal to the ab plane": 16}, "electron_density_of_states_mass_mₑ": 2.3, "effective_density_of_conduction_states_at_300_K_per_cm3": 8.6e+19, "conduction_bottom_at": "near k = (0.47, 0, −0.15)", "distance_to_the_next_conduction_band_eV": 2.31, "hole_mass_mₑ": 0.76, "hole_masses_by_direction_mₑ": {"at 2° from [101]": 0.43, "along b": 0.67, "at 11° from [10−1]": 5.7}, "hole_density_of_states_mass_mₑ": 2.3, "effective_density_of_valence_states_at_300_K_per_cm3": 8.7e+19, "valence_top_at": "near k = (0, 0.07, 0)", "distance_to_the_next_valence_band_eV": 0.0}, "ground_state": {"method": "r²SCAN+rVV10", "program": "dft", "energy_above_hull_meV_per_atom": 91, "magnetic_order": "none"}, "notes_on_the_results": {"notes": ["The conduction band comes within 0.02 eV of its bottom at the zone-boundary point k = (0.5, 0, 0) too.", "The interpolation failed our checks on a uniform k-mesh of 560 points, so these masses are from one of 1,350, with any finer points near the band edges."]}, "run_times": {"this_property": ["r²SCAN+rVV10 single point with band energies, 3 runs (6 atoms, 96 k-points): from 6 s (bands at 2 k-points) to 12 s (bands at 160 k-points) on 4 vCPUs (Intel Xeon), summing to 26 s.", "r²SCAN+rVV10 single point with band energies, 9 runs (6 atoms, 96 k-points): from 4 s to 9 s (both of those: bands at 320 k-points) on 16 vCPUs, summing to 53 s.", "BoltzTraP2, band interpolation and Boltzmann transport (6 atoms, 3 bands, 666 irreducible k-points): 10 s on 4 vCPUs (Intel Xeon).", "BoltzTraP2, band interpolation and Boltzmann transport (6 atoms, 3 bands, 1,845 irreducible k-points): 49 s on 32 vCPUs (AMD EPYC).", "Together these used 43 vCPU-minutes."]}}